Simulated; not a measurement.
{"formula": "Sc2Ge2O7", "space_group": "C2/m", "property": "surface energy and band edges", "of": {"face": "(0 1 0)", "termination": "Sc, with 2 O at 0.21 Å beneath it as cut"}, "method": {"name": "r²SCAN on a slab, with HSE06 for the band edges that are marked so", "program": "dft", "known_error": "In our tests on ten faces, ionisation energies were on average 0.4 eV off in HSE06 and 0.8 in r²SCAN, and up to 1.1 and 1.7 too low (MgO), and seven faces' affinities 0.3 and 0.4 eV off on average, and up to 0.9 and 1.2; the surface energy is untested."}, "notes": ["The band edges are the crystal's own, and leave out the face's states in the gap.", "The cut breaks 12.7 Sc–O (2.07 Å) bonds per nm², for the two new faces together.", "The slab is bare and stoichiometric. A learned potential (PET-OMat) chose its cut and starting positions, from which r²SCAN relaxed it, with its middle held. A reconstruction may have been missed.", "The remaining notes are on the crystal's structure and ground state.", "The gap in r²SCAN is typically 20 to 30% too narrow, by our tests."], "values": {"surface_energy_J_per_m2": 1.4, "ionisation_energy_eV": 7.36, "electron_affinity_eV": 2.29, "ionisation_energy_hse06_eV": 8.18, "electron_affinity_hse06_eV": 1.84, "gap_at_face_eV": 4.42, "filled_surface_states_above_valence_top_eV": 0.65, "tensile_surface_stress_averaged_over_directions_N_per_m": 0.1, "outer_atoms_move_out_from_slab_middle_A": {"Sc": -0.3}}, "structure": {"cell": {"a": 6.567, "b": 8.7, "c": 4.921, "beta": 102.69}, "sites": [["Sc", "4g", 0, 0.3094, 0], ["Ge", "4i", 0.2368, 0, 0.4037], ["O", "2c", 0, 0, 0.5], ["O", "4i", 0.4128, 0, 0.7295], ["O", "8j", 0.2382, 0.1669, 0.2045]], "relaxed_in": "r²SCAN", "starting_structure": "a calculated one from the Open Quantum Materials Database", "slab": {"atoms": 55, "thickness_A": 21.7, "surface_cell": {"a": 4.92, "b": 6.57, "gamma": 77.3}}}, "ground_state": {"method": "r²SCAN", "program": "dft", "energy_above_hull_meV_per_atom": 10, "magnetic_order": "none"}, "notes_on_the_results": {"notes": ["The remaining notes are on the crystal's structure and ground state.", "The crystal lies 10 meV per atom above another structure of this formula, one from the Materials Project in space group Fd-3m."]}, "run_times": {"this_property": ["The learned potential PET-OMat, first guess at the structure, which DFT may not use (11 atoms): 12 s on 4 vCPUs (AMD EPYC).", "The learned potential PET-OMat, screening and relaxations of candidate slabs, 3 runs (at most 128 atoms): from 66 s (1 face) to 9.3 min (14 faces) on 16 vCPUs, summing to 12 min.", "r²SCAN relaxation in a fixed cell, 6 runs (cell with vacuum): from 35 s (22 atoms, 12 k-points, 5 steps) to 3.2 min (44 atoms, 9 k-points, 9 steps) on 16 vCPUs, summing to 11 min.", "r²SCAN single point, 6 runs: from 4 s (11 atoms, 100 k-points) to 15 s (22 atoms, 20 k-points, cell with vacuum) on 4 vCPUs (AMD EPYC), summing to 45 s.", "r²SCAN single point, 6 runs (cell with vacuum): from 14 s (33 atoms, 20 k-points) to 44 s (66 atoms, 12 k-points) on 16 vCPUs, summing to 2.5 min.", "r²SCAN single point with band energies, 3 runs (cell with vacuum): from 42 s (33 atoms, 20 k-points, bands at 38 k-points) to 2.5 min (66 atoms, 12 k-points, bands at 29 k-points) on 16 vCPUs (AMD EPYC), summing to 4.1 min.", "r²SCAN single point with band energies, 2 runs (11 atoms, bands at 1 k-point): 3 s (48 k-points) and 4 s (75 k-points) on 4 vCPUs (AMD EPYC).", "HSE06 single point with band energies (11 atoms, 48 k-points, bands at 2 k-points): 42 s on 16 vCPUs (Intel Xeon).", "HSE06 single point, 3 runs (cell with vacuum): from 1.8 min (22 atoms, 9 k-points) to 6.7 min (44 atoms, 6 k-points) on 16 vCPUs, summing to 11 min.", "Together these used 11 vCPU-hours.", "These runs were for 3 cuts of its faces together."]}}